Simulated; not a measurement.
{"formula": "Hf2N2S", "space_group": "P-3m1", "property": "point defect", "of": {"defect": "Hf vacancy"}, "method": {"name": "HSE06 supercell at one k-point, with the atoms held where r²SCAN left them after a search in PBEsol, and corrected for its size", "program": "VASP 6.6.1, with our DFT code for the band gap and the permittivities, and pydefect 0.10.1 for the correction"}, "notes": ["Charges from +2 to −4 were calculated, in a supercell of 60 atoms whose images lie 9.6 Å apart. There, at one mean-value k-point, away from Γ, VASP relaxed 38 defect structures with PBEsol, and then, with r²SCAN, the best at each charge that the defect held. A relaxation stops, often at its first step in the second functional, once it is predicted to gain under 4 meV more in the first or 8 meV in the second, and that gain is counted. One that runs out of steps may have up to 50 meV left. The size correction (after Kumagai and Oba) uses a static permittivity of 21 to 25 by axis.", "At a charge of −2 or above, the vacancy's holes can bond the anions around it in many ways. So further starting structures brought those anions together, or moved one towards the empty site. The most promising new structures, if any, were also relaxed in r²SCAN, and count where it finds them clearly lower. A still lower one isn't ruled out.", "The remaining notes are on the crystal's structure and ground state.", "A real form can lie above another if it is made at high pressure or temperature. DFT can also misrank two forms, as r²SCAN puts rutile above anatase, and hcp Co above bcc.", "The gap in r²SCAN is typically 20 to 30% too narrow, by our tests."], "caution": "Some of these results are doubtful; see the notes after them.", "values": {"host_band_gap_eV": 1.76, "stable_charges": null, "transition_levels": [{"charges": "+2/-3", "above_valence_band_eV": null, "below_conduction_band_eV": null}, {"charges": "-3/-4", "above_valence_band_eV": 0.82, "below_conduction_band_eV": 0.95}]}, "structure": {"cell": {"a": 3.579, "c": 6.418}, "sites": [["Hf", "2d", "1/3", "2/3", 0.2966], ["N", "2d", "1/3", "2/3", 0.6342], ["S", "1a", 0, 0, 0]], "relaxed_in": "r²SCAN", "starting_structure": "a calculated one from the Materials Project"}, "ground_state": {"method": "r²SCAN", "program": "our DFT code", "energy_above_hull_meV_per_atom": 15, "magnetic_order": "none"}, "notes_on_the_results": {"notes": ["VASP then ran HSE06 on eight of the defect's structures and on the perfect cell, with the atoms held. Those are the states that were stable in r²SCAN or might become so, and the hybrid hasn't tested any other charge. The valence-band top is the perfect cell's highest level, moved by r²SCAN's step from its k-point to the true top, and the gap of 1.8 eV is HSE06's by our DFT code. These values leave out spin–orbit coupling, which hardly changes the ground state's gap.", "As the Fermi level rises through the gap, the defect's charge seems to go from +2 to −3, then −4. (+2/−3) isn't settled: at a charge of −2, a further hole may well be held like the one before it, but this method can't show by how much. Whatever that state's energy, the charges −1 and −3 cross 0.27 eV above the valence-band top and 1.49 eV below the conduction-band bottom. The charge of +2 may not be stable at all, since the state at a charge of −2 may lie lower. (−3/−4) lies 0.82 eV above the valence-band top and 0.95 eV below the conduction-band bottom.", "Counting from the valence-band top, the study from r²SCAN's energies, in the same gap, has (+2/−3) unsettled at 0.65 eV; (−3/−4) at 0.82 eV. Not all of that study's levels are settled.", "At a charge of −4, its 4 nearest N (at first 2.11 to 2.17 Å away) move about 0.2 Å outwards. At a charge of −3, with one unpaired electron and 62% of the atoms' spin on one N, its 4 nearest N (at first 2.11 to 2.17 Å away) move about 0.15 Å outwards. At a charge of +2, one S atom nearby moves 3.0 Å, into the empty site, and then has 3 N at 1.68 Å.", "These further numbers aren't settled. By HSE06's own states, at +2, +1, 0, −1, −2, −3 and −4, (−2/−3) lies 0.02 eV inside the valence band, and (+2/−3) lies 0.81 eV above the valence-band top.", "At a charge of +2 it has in effect become S on Hf's site beside a vacancy of S. No barrier to that change was calculated, so a plain vacancy may persist, with other levels. Only the nearest neighbours are listed, so longer bonds may be left out.", "The remaining notes are on the crystal's structure and ground state.", "The crystal lies 15 meV per atom above another structure of this formula, one built by analogy with a form of Zr₂N₂S, in space group P6_3/mmc."], "on_the_method": {"known_error": "This sort of defect wasn't checked systematically, but donors' levels deeper than 0.1 eV were 0.3 eV from measured ones on average, and anion vacancies' 0.5 eV."}}, "run_times": {"this_property": ["Our DFT code, r²SCAN single point (5 atoms, 196 k-points): 5 s on 4 vCPUs (AMD EPYC).", "Our DFT code, HSE06 single point (5 atoms, 243 k-points): 13 s on 16 vCPUs (AMD EPYC).", "Our DFT code, r²SCAN single point with band energies (5 atoms, 320 k-points, bands at 4 k-points): 5 s on 4 vCPUs (AMD EPYC).", "Our DFT code, r²SCAN DFPT Γ-point phonons, permittivity and Born charges with their ground state (5 atoms, 243 k-points, further k-points of its own for the field's response): 32 s on 4 vCPUs (AMD EPYC).", "pydefect, finite-size charge corrections, 48 runs: 2 to 6 s each on 4 vCPUs (AMD EPYC), summing to 2.1 min.", "Its runs, timed or not, include those on the perfect crystal, and the semilocal search for the defect's structures."]}}